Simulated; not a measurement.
{"formula": "Sr3Cu2Ga4", "space_group": "C2/m", "property": "optical response and colour of a metal", "method": {"name": "r²SCAN", "program": "dft", "known_error": "In our tests on 21 metals, its reflectance near 633 nm missed the measured one by 4 percentage points in the median, but by 19 to 28 in copper, TiN and AuAl₂, and in an earlier test by 38 in VN."}, "notes": ["The spectrum is that of independent particles, without local fields or spin–orbit coupling. The free electrons' damping isn't calculated, but taken as 0.1 eV. The transitions between bands are smeared by 0.1 eV, and their lifetimes, which would smooth peaks and dips, are left out.", "A reflectance is a flat surface's at normal incidence, and the colour is that of its mirror reflection in daylight. They and ε are means over polarisations. The film is free-standing and has that mean ε, and the sunlight is AM1.5G. The sphere is far smaller than the wavelength, and a value for a range is a mean over photon energy.", "r²SCAN puts the filled d bands of Cu too high, so any transitions from them begin too low, in a true metal by some tenths of an eV.", "The lowest plasmon is taken as the first energy at which ε₁ rises through zero with an ε₂ under 2, or under 5 if that zero is sharp. The strongest peak of energy loss can lie far higher. Over 8 eV ε₁ often grazes zero, so the plasmon can be many eV wide, and another zero could have counted. Its energy hasn't been tested against measurement."], "structure": {"cell": {"a": 11.516, "b": 4.275, "c": 9.202, "beta": 109.27}, "sites": [["Sr", "2a", 0, 0, 0], ["Sr", "4i", 0.4, 0, 0.3111], ["Cu", "4i", 0.3159, 0, 0.6933], ["Ga", "4i", 0.1556, 0, 0.4284], ["Ga", "4i", 0.2712, 0, 0.9361]], "relaxed_in": "r²SCAN", "starting_structure": "a calculated one from the Alexandria database"}, "values": {"unscreened_plasma_energy_of_free_electrons_eV": 3.21, "least_unscreened_plasma_energy_over_polarisations_eV": 2.16, "polarisation_of_plasmon_and_onset": "in the direction in which the crystal conducts best", "lowest_plasmon_eV": 11.43, "interband_onset_eV": null, "reflectance_percent": {"450 nm": 52, "550 nm": 55, "633 nm": 56, "650 nm": 57}, "permittivity_at_633_nm": {"ε1": -4.2, "ε2": 13}, "interband_ε2": {"0.5 eV": 63, "0.75 eV": 45, "1 eV": 37, "1.25 eV": 22, "1.5 eV": 22, "2 eV": 13, "3 eV": 8.3, "5 eV": 4.2}, "plasmonic_quality_−ε1/ε2_at_633_nm": 0.32, "colour_CIELAB": {"L*": 79, "a*": -1, "b*": 3, "C*": 3}, "sunlight_absorbed_by_an_opaque_piece_percent": 41, "daylight_through_a_10_nm_film_percent": 33, "width_of_hyperbolic_range_eV": 0.0, "absorption_of_a_small_sphere_in_water_um2_per_um3": {"400 to 700 nm": 23, "700 to 1350 nm": 5.6}, "mean_interband_ε2_from_800_to_2500_nm": 36}, "ground_state": {"method": "r²SCAN", "program": "dft", "energy_above_hull_meV_per_atom": 54, "magnetic_order": "none"}, "notes_on_the_results": {"notes": ["The free electrons' plasma energy is 3.21 eV (4.0 along b, 3.2 at 8° from c and 2.2 nearly perpendicular to the bc plane). The plasmon is given for light polarised in the direction in which the crystal conducts best. With the transitions between bands, the lowest plasmon lies at 11.43 eV, where that polarisation's ε₁ rises through zero and ε₂, with the free electrons' part, is 0.40.", "For light polarised in the direction in which the crystal conducts best, the ε₂ of the transitions between bands is already over 1 at 0.3 eV, the lowest energy that is looked at, so no onset is given. A clear window, in which it stays under 1 just above the plasmon, is looked for only where the plasmon lies under 5 eV.", "At 633 nm, by axis, ε is −10 + 15i along b, −7.9 + 12i at 10° from c and 5.2 + 13i nearly perpendicular to the bc plane. Depending on the polarisation, the reflectance runs from 42 to 65%, a contrast of 23 points.", "The absorption of a small sphere of it in water has no strong, clear peak between 0.5 and 5 eV, but rises to 111 μm² per μm³ by 5 eV. The sphere's plasmon needs ε₁ near −3.5 and a small ε₂.", "From 0.34 eV to 2.70 eV, ε₁ is negative for one polarisation and positive for another, and that is the widest of several such stretches. But to count as hyperbolic it has to be larger in size than ε₂ in both, and no such range is 0.05 eV wide. Within that stretch it comes nearest at 1.40 eV, where ε is −16 + 23i at 20° from c and 7.2 + 16i at 39° from a."]}, "run_times": {"this_property": ["r²SCAN single point with independent-particle optics (9 atoms, 288 k-points, 144-point k-mesh for the optics, 137 bands, k·p interpolation between the k-points): 3.1 min on 4 vCPUs (Intel Xeon)."]}}